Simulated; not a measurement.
{"formula": "La2Au4GeSi3", "space_group": "P-4m2", "property": "surface energy and work function", "of": {"face": "(0 0 1)", "terminations": ["La, with Si at 1.22 Å beneath it as cut", "Au, with GeSi at 1.31 Å beneath it as cut"]}, "method": {"name": "r²SCAN on a slab", "program": "dft", "known_error": "In our r²SCAN tests, work functions were 0.2 eV too low on average and up to 0.7 (37 faces of 16 crystals), and five elements' mean surface energies within 21% of measurement; compounds' are untested."}, "notes": ["The surface stress is rough: in our test on one face of a metal, it went from 0.8 to 1.9 N/m with the mesh and the thickness.", "The cut breaks 20.3 La–Au (3.37 Å), 10.1 La–Ge (3.38 Å), 10.1 La–Si (3.38 Å) and 5.1 Au–Si (2.46 Å) bonds per nm², for the two new faces together.", "The slab's two sides differ, so its energy and stress are their means, and any pair of numbers is in the order of the terminations.", "The slab is bare and stoichiometric. A learned potential (PET-OMat) chose its cut and starting positions, from which r²SCAN relaxed it, with its middle held. A reconstruction may have been missed, and no other thickness was tried.", "The values leave out spin–orbit coupling."], "structure": {"cell": {"a": 4.44, "c": 10.182}, "sites": [["La", "2g", 0, 0.5, 0.2496], ["Au", "1a", 0, 0, 0], ["Au", "1b", 0.5, 0.5, 0], ["Au", "2g", 0, 0.5, 0.6291], ["Ge", "1c", 0.5, 0.5, 0.5], ["Si", "1d", 0, 0, 0.5], ["Si", "2g", 0, 0.5, 0.8706]], "relaxed_in": "r²SCAN", "starting_structure": "a calculated one from the Alexandria database", "slab": {"atoms": 20, "thickness_A": 20.4, "surface_cell": {"a": 4.44, "b": 4.44, "gamma": 90.0}}}, "values": {"mean_surface_energy_J_per_m2": 1.38, "work_function_eV": [2.18, 4.68], "mean_tensile_surface_stress_averaged_over_directions_N_per_m": 0.7, "outer_atoms_move_out_from_slab_middle_A": [{"La": -0.33}, {"Au": -0.14}]}, "ground_state": {"method": "r²SCAN", "program": "dft", "energy_above_hull_meV_per_atom": 20, "magnetic_order": "none"}, "notes_on_the_results": {"notes": ["Another cut of this face gives 1.24 J/m², as the mean of its two sides.", "Another cut of this face gives 1.28 J/m²."]}, "run_times": {"this_property": ["The learned potential PET-OMat, first guess at the structure, which DFT may not use (10 atoms): 11 s on 4 vCPUs (AMD EPYC).", "The learned potential PET-OMat, screening and relaxations of candidate slabs, 3 runs (at most 112 atoms): from 44 s (1 face) to 6.3 min (13 faces) on 16 vCPUs (AMD EPYC), summing to 7.8 min.", "r²SCAN relaxation in a fixed cell, 5 runs (cell with vacuum): from 33 s (20 atoms, 81 k-points, 4 steps) to 2.2 min (40 atoms, 36 k-points, 5 steps) on 16 vCPUs, summing to 7.9 min.", "r²SCAN single point, 9 runs: from 13 s (10 atoms, 1,183 k-points) to 74 s (40 atoms, 81 k-points, cell with vacuum) on 16 vCPUs, summing to 6.6 min.", "Together these used 6.0 vCPU-hours.", "These runs were for 5 cuts of its faces together."]}}